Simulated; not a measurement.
{"formula": "TaV2Se2S4", "space_group": "P3m1", "property": "electric field gradients and quadrupole couplings", "method": {"name": "r²SCAN+rVV10", "program": "dft", "known_error": "In our tests on 74 crystals, none a known magnet or with a U, 83 quadrupole couplings lay typically 10% from the measured ones, but small ones can be far off, and in four salts with nearly degenerate d orbitals Fe's Mössbauer splittings were mostly 1.6 to 3 times too large."}, "notes": ["The gradients are for atoms at rest. Vzz is the tensor's principal value of largest size. A coupling is the size of eQVzz/h, for the isotope's tabulated quadrupole moment Q (Stone, IAEA, INDC(NDS)-0833, 2021). A site's number counts its element's sites in the structure's order.", "Spin–orbit coupling is left out, which can move the gradients at and beside Ta. In our tests it moved some heavy elements' by next to nothing, and Bi's in Bi₂Se₃ by over half.", "The gradients are those of the magnetic state, whose order, uneven filling of the orbitals or slight distortion can give a site a gradient or an asymmetry that the structure's symmetry forbids. Where it makes a site's atoms differ, the largest is given. An NQR line leaves out the hyperfine field of that order, which would split it.", "The remaining notes are on the crystal's structure and ground state.", "Without a U, r²SCAN+rVV10 can turn an insulating sulfide or selenide with moments into a metal, as r²SCAN did GaV₄S₈ in our tests, though most such metals had no gap in HSE06 either.", "r²SCAN+rVV10 can give a metal moments that are too large, or that the real one lacks, and can choose the wrong order."], "caution": "The crystal's structure or ground state is in some doubt; see the notes after the results.", "structure": {"cell": {"a": 3.285, "c": 19.097}, "sites": [["Ta", "1a", 0, 0, 0], ["V", "1a", 0, 0, 0.3573], ["V", "1b", "1/3", "2/3", 0.6709], ["Se", "1b", "1/3", "2/3", 0.0903], ["Se", "1b", "1/3", "2/3", 0.9098], ["S", "1a", 0, 0, 0.5948], ["S", "1a", 0, 0, 0.7471], ["S", "1b", "1/3", "2/3", 0.2811], ["S", "1b", "1/3", "2/3", 0.4335]], "relaxed_in": "r²SCAN+rVV10", "starting_structure": "a calculated one from the Alexandria database"}, "values": {"sites": {"Ta": {"Vzz_1e21_V_per_m2": -17.4, "asymmetry": 0.0, "isotope": "181Ta", "quadrupole_coupling_size_MHz": 1333, "highest_NQR_line_MHz": 286}, "V1": {"Vzz_1e21_V_per_m2": -6.64, "asymmetry": 0.0, "Vzz_axis": "along c", "isotope": "51V", "quadrupole_coupling_size_MHz": 8.35, "highest_NQR_line_MHz": 1.79}, "V2": {"Vzz_1e21_V_per_m2": -6.67, "asymmetry": 0.0, "Vzz_axis": "along c", "isotope": "51V", "quadrupole_coupling_size_MHz": 8.38, "highest_NQR_line_MHz": 1.8}, "Se1": {"Vzz_1e21_V_per_m2": -3.34, "asymmetry": 0.0}, "Se2": {"Vzz_1e21_V_per_m2": -2.54, "asymmetry": 0.0}, "S1": {"Vzz_1e21_V_per_m2": -5.2, "asymmetry": 0.0, "isotope": "33S", "quadrupole_coupling_size_MHz": 8.73, "highest_NQR_line_MHz": 4.36}, "S2": {"Vzz_1e21_V_per_m2": -4.96, "asymmetry": 0.0, "isotope": "33S", "quadrupole_coupling_size_MHz": 8.33, "highest_NQR_line_MHz": 4.16}, "S3": {"Vzz_1e21_V_per_m2": -5.26, "asymmetry": 0.0, "isotope": "33S", "quadrupole_coupling_size_MHz": 8.83, "highest_NQR_line_MHz": 4.42}, "S4": {"Vzz_1e21_V_per_m2": -5.25, "asymmetry": 0.0, "isotope": "33S", "quadrupole_coupling_size_MHz": 8.81, "highest_NQR_line_MHz": 4.4}}}, "ground_state": {"method": "r²SCAN+rVV10", "program": "dft", "energy_above_hull_meV_per_atom": 114, "magnetic_order": "ferrimagnetic", "kind_of_order_is_decided_in_this_method": false}, "notes_on_the_results": {"notes": ["By Löwdin's projections, V1's d orbitals hold 3.73 electrons, and dxy + dx²−y² − (dxz + dyz)/2 − dz² is −0.18, with z along the axis of Vzz; V2's d orbitals hold 3.73 electrons, and dxy + dx²−y² − (dxz + dyz)/2 − dz² is −0.19, with z along the axis of Vzz. These counts move charge from anions to cations, so they compare only between sites with like neighbours, and to about 0.03 electron. A positive imbalance makes Vzz more positive, but uneven p orbitals, which aren't counted, often outweigh it.", "At Ta, Se1, Se2, S1, S2, S3 and S4, a coarser mesh of k-points may change the gradient by up to a quarter, or by 0.04 × 10²¹ V/m² where it is small.", "The remaining notes are on the crystal's structure and ground state.", "The magnetic order is undecided, since the lowest states are too close to rank with confidence.", "Spin–orbit coupling takes the ground state's density of states at the Fermi level from 0.20 to 0.26 per eV per atom."]}, "run_times": {"this_property": ["r²SCAN+rVV10 single point with electric field gradients, 2 runs (9 atoms, spin-polarised): 1.9 min (1,444 k-points) and 2.6 min (3,125 k-points) on 16 vCPUs (Intel Xeon).", "r²SCAN+rVV10 single point (9 atoms, 900 k-points, spin-polarised): 2.2 min on 16 vCPUs (AMD EPYC).", "Together these used 1.8 vCPU-hours."]}}